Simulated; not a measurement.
{"formula": "HfAuGa", "space_group": "F-43m", "property": "Mössbauer parameters", "of": {"nucleus": "197Au"}, "method": {"name": "r²SCAN", "program": "dft", "known_error": "In our tests on ten salts, and no alloy, its splittings missed the measured ones by 0.4 mm/s on average, and by as much where they were small."}, "notes": ["The parameters are for atoms at rest. They are calculated with harder PAW data than usual. Velocities are for the γ ray of 77.3 keV.", "The line was fitted to shifts from −1.47 to +2.45 mm/s, so one outside that range may be further off.", "The values leave out spin–orbit coupling.", "The remaining notes are on the crystal's structure and ground state.", "In an intermetallic compound, boride, carbide or silicide of a transition metal, the gap in r²SCAN can be too wide as well as too narrow.", "With spin–orbit coupling a gap in r²SCAN is usually too narrow, so it needn't be nearer the real one than the gap without."], "caution": "The crystal's structure or ground state is in some doubt; see the notes after the results.", "values": {"sites": {"Au": {"isomer_shift_mm_per_s": null, "quadrupole_splitting_mm_per_s": 0}}}, "structure": {"cell": {"a": 6.225}, "sites": [["Hf", "4a", 0, 0, 0], ["Au", "4c", 0.25, 0.25, 0.25], ["Ga", "4b", 0.5, 0.5, 0.5]], "relaxed_in": "r²SCAN", "starting_structure": "a calculated one from the Alexandria database"}, "ground_state": {"method": "r²SCAN", "program": "dft", "energy_above_hull_meV_per_atom": 15, "magnetic_order": "none"}, "notes_on_the_results": {"notes": ["At Au the isomer shift comes out as +6.27 mm/s.", "By Löwdin's projections, Au's d orbitals hold 9.36 electrons. These counts move charge from anions to cations, so they compare only between sites with like neighbours, and to about 0.03 electron.", "The isomer shift is against a source in Pt, from the density at the nucleus by a straight line that is fitted to the measured shifts of 12 sites. It misses those by nearly a fifth of their range, so the shift isn't given as a value.", "The remaining notes are on the crystal's structure and ground state.", "The crystal lies 15 meV per atom above another structure of this formula, one from our own calculations in space group P6_3mc."]}, "run_times": {"this_property": ["r²SCAN single point with electric field gradients (3 atoms, 9×9×9 k-mesh, 800 eV cutoff): 11 s on 4 vCPUs (AMD EPYC).", "r²SCAN single point (3 atoms, 9×9×9 k-mesh): 5 s on 4 vCPUs (AMD EPYC).", "Together these used 64 vCPU-seconds."]}}